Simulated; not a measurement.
{"formula": "Ni2Pt2GeSi", "space_group": "P4mm", "property": "Bader charges", "method": {"name": "r²SCAN, with Bader's analysis of the density", "program": "our DFT code", "known_error": "In our tests on over 100 crystals, our DFT code's and VASP's mean charges of an element differed by 0.01 e in the median, and by about 0.3 e at most, in perchlorates, where our DFT code's match a calculation with all the electrons."}, "notes": ["Sites are numbered by element in the order of the structure's list, and are given only where an element's atoms differ by 0.05 e or more.", "A Bader charge is not an oxidation state: in a salt it's usually smaller, and in an alloy it also counts how the atoms share the space.", "Our own script averages the atoms' charges, and gives any maximum of the density on a bond between two like atoms of a non-metal or metalloid to those atoms.", "Electrons between the atoms, as in an electride, count as an atom's unless the density has a maximum there.", "The values leave out spin–orbit coupling."], "structure": {"cell": {"a": 3.592, "c": 6.096}, "sites": [["Ni", "2c", 0.5, 0, 0], ["Pt", "1a", 0, 0, 0.3446], ["Pt", "1b", 0.5, 0.5, 0.6205], ["Ge", "1a", 0, 0, 0.7462], ["Si", "1b", 0.5, 0.5, 0.2356]], "relaxed_in": "r²SCAN", "starting_structure": "a calculated one from the Open Quantum Materials Database"}, "values": {"mean_charges_e": {"Ni": -0.11, "Pt": -0.6, "Ge": 0.42, "Si": 1.0}, "charges_of_unlike_sites_e": {"Pt1": -0.53, "Pt2": -0.68}, "mean_basin_volumes_Å3": {"Ni": 10.6, "Pt": 18.2, "Ge": 11.9, "Si": 9.2}}, "ground_state": {"method": "r²SCAN", "program": "our DFT code", "energy_above_hull_meV_per_atom": 5, "magnetic_order": "none"}, "run_times": {"this_property": ["Our DFT code, r²SCAN single point with Bader charges (6 atoms, 1,152 k-points): 46 s on 4 vCPUs (AMD EPYC)."]}}